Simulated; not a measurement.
{"formula": "Ca2GaTcO6", "space_group": "P2_1/c", "property": "relaxed structure and formation energy", "method": {"name": "r²SCAN", "program": "dft", "known_error": "On oxides and halides in our tests, it missed measured formation enthalpies by 0.07 eV per atom and volumes by 1% on average. Its competing phases and elements may have used any of our builds. Put on one zero, their energies agreed within 0.13 meV per atom in nine of ten, but about one magnetic run in fifty ended in another state."}, "notes": ["A learned potential took the relaxation's first steps, and DFT finished it. No distortion of lower symmetry was looked for, except any that an order of spins or orbitals brings, so the crystal may be unstable against one.", "The hull is built from a list of measured and predicted phases of these elements, in the same method. Most of those were relaxed by a learned potential and then loosely by DFT, which in a few left the potential's cell as it was.", "In our tests the cohesive energies of 22 transition metals missed by 0.4 eV per atom on average, and a compound carries its elements' errors in proportion.", "The density takes Tc's mass number as 98.", "A label such as O1 counts that element's sites, in the structure's order.", "Our list of phases has no other structure of this formula, so none was compared.", "Technetium has no stable isotope, so this crystal is radioactive.", "Without a U, r²SCAN can turn an insulating oxide or halide with moments into a metal.", "r²SCAN can give a metal moments that are too large, or that the real one lacks, and can choose the wrong order."], "caution": "Some of these results are doubtful; see the notes after them.", "values": {"formation_energy_eV_per_atom": -2.457, "energy_above_hull_meV_per_atom": 18, "cohesive_energy_eV_per_atom": 5.49, "band_gap_eV": 0.0, "states_at_fermi_level_per_eV_per_atom": 0.2, "unenhanced_sommerfeld_coefficient_mJ_per_K2_per_mol_of_atoms": 0.48, "density_g_per_cm3": 5.11, "volume_Å3_per_atom": 11.18, "magnetic_order": "ferromagnetic", "kind_of_order_is_decided_in_this_method": true, "net_moment_μB_per_formula_unit": 2.0, "dimensions_of_bonding": 3, "is_polar": false, "nearest_neighbours_Å": {"Tc–O": 1.95, "Ga–O": 1.96, "Ca–O": 2.33}, "neighbours": {"Ca": "8 O at 2.33 to 2.67 Å [2 more O at 3.08 to 3.16 Å]", "Ga": "6 O (2 at 1.96, 2 at 1.97 and 2 at 2.00 Å) [GaO₆ octahedron]", "Tc": "6 O (4 at 1.95 and 2 at 1.99 Å) [TcO₆ octahedron]", "O1": "1 Ga at 1.96 Å, 1 Tc at 1.99 Å (Ga–O–Tc 152°) and 3 Ca (1 at 2.33, 1 at 2.56 and 1 at 2.66 Å)", "O2": "1 Tc at 1.95 Å, 1 Ga at 2.00 Å (Tc–O–Ga 152°) and 3 Ca (1 at 2.35, 1 at 2.58 and 1 at 2.67 Å)", "O3": "1 Tc at 1.95 Å, 1 Ga at 1.97 Å (Tc–O–Ga 153°) and 2 Ca at 2.33 and 2.41 Å"}, "shortest_distances_of_other_pairs_Å": {"Ca–Ga": 3.11, "Ca–Tc": 3.13, "Ca–Ca": 3.74, "Ga–Tc": 3.81}, "lowest_mixture_of_other_formulas": [{"formula": "Ca3Ga4O9", "space_group": "Cmm2", "share_of_atoms": 0.4, "formation_energy_eV_per_atom": -2.57, "structure_is_from": "the Materials Project"}, {"formula": "CaTcO4", "space_group": "I4_1/a", "share_of_atoms": 0.3, "formation_energy_eV_per_atom": -2.259, "structure_is_from": "OQMD"}, {"formula": "CaTcO3", "space_group": "Pnma", "share_of_atoms": 0.25, "formation_energy_eV_per_atom": -2.433, "structure_is_from": "the Materials Project"}, {"formula": "CaO", "space_group": "Fm-3m", "share_of_atoms": 0.05, "formation_energy_eV_per_atom": -3.219, "structure_is_from": "the Materials Project"}], "energy_above_that_mixture_meV_per_atom": 18}, "structure": {"cell": {"a": 5.361, "b": 5.474, "c": 9.282, "beta": 124.84}, "sites": [["Ca", "4e", 0.2364, 0.0482, 0.7482], ["Ga", "2a", 0, 0, 0], ["Tc", "2d", 0.5, 0, 0.5], ["O", "4e", 0.1583, 0.208, 0.4546], ["O", "4e", 0.2577, 0.7094, 0.4577], ["O", "4e", 0.334, 0.0216, 0.2514]], "relaxed_in": "r²SCAN", "before_relaxation": {"source": "a calculated one from the Alexandria database", "space_group": "P2_1/c", "cell": {"a": 5.411, "b": 5.555, "c": 9.419, "beta": 125.02}, "sites": [["Ca", "4e", 0.2372, 0.0507, 0.749], ["Ga", "2a", 0, 0, 0], ["Tc", "2d", 0.5, 0, 0.5], ["O", "4e", 0.16, 0.2036, 0.4549], ["O", "4e", 0.2529, 0.7066, 0.4536], ["O", "4e", 0.3384, 0.0253, 0.251]]}}, "notes_on_the_results": {"notes": ["The states at the Fermi level are averaged over about 0.1 eV. Its bands overlap so little that this average may be what gives it most of them, so they and the Sommerfeld coefficient are only rough.", "Through its 8 O, Ca shares faces with 1 Ga and 1 Tc, edges with 4 Ca, 2 Ga and 2 Tc, and corners with 6 Ca, 1 Ga and 1 Tc. Through its 6 O, Ga shares faces with 2 Ca, edges with 4 Ca, and corners with 2 Ca and 6 Tc. Through its 6 O, Tc shares faces with 2 Ca, edges with 4 Ca, and corners with 2 Ca and 6 Ga.", "The formation energy is relative to fcc Ca, α-Ga, hcp Tc and O₂ molecules.", "It has no gap, as the valence and conduction bands overlap, by at least 0.13 eV."]}, "run_times": {"relaxation_and_ground_state": ["The learned potential PET-MAD, first guess at the structure, which DFT may not use (20 atoms): 13 s on 4 vCPUs (AMD EPYC).", "r²SCAN single point, 2 runs (20 atoms): 27 s (108 k-points, light settings) and 36 s (36 k-points, spin-polarised) on 4 vCPUs (Intel Xeon).", "r²SCAN single point, 18 runs (spin-polarised): from 11 s (20 atoms, 144 k-points, light settings) to 5.2 min (40 atoms, 288 k-points) on 16 vCPUs, summing to 20 min.", "r²SCAN relaxation, 5 runs (spin-polarised): from 62 s (40 atoms, 48 k-points, 9 steps) to 4.6 min (80 atoms, 60 k-points, 8 steps) on 16 vCPUs (Intel Xeon), summing to 11 min.", "r²SCAN single point with band energies, 4 runs (20 atoms, 576 k-points, spin-polarised): from 54 s (bands at 24 k-points) to 2.3 min (bands at 48 k-points) on 16 vCPUs (Intel Xeon), summing to 5.9 min.", "Together these used 9.8 vCPU-hours."]}}